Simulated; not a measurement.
{"formula": "MoTe2", "space_group": "P2_1/m", "property": "relaxed structure and formation energy", "method": {"name": "r²SCAN+rVV10", "program": "dft", "known_error": "On layered crystals in our tests, it missed measured formation enthalpies by 0.08 eV per atom and volumes by 1.9% on average. Its competing phases and elements may have used any of our builds. Put on one zero, their energies agreed within 0.13 meV per atom in nine of ten, but about one magnetic run in fifty ended in another state."}, "notes": ["A learned potential took the relaxation's first steps, and DFT finished it. No distortion of lower symmetry was looked for, except any that an order of spins or orbitals brings, so the crystal may be unstable against one.", "The values with spin–orbit coupling rest on a further run, with no atom moved. All the others leave it out.", "The hull is built from a list of measured and predicted phases of these elements, in the same method. Most of those were relaxed by a learned potential and then loosely by DFT, which in a few left the potential's cell as it was.", "In our tests the cohesive energies of 22 transition metals missed by 0.4 eV per atom on average, and a compound carries its elements' errors in proportion.", "A label such as Mo1 counts that element's sites, in the structure's order.", "The formation energy is relative to bcc Mo and trigonal Te."], "caution": "Some of these results are doubtful; see the notes after them.", "structure": {"cell": {"a": 6.321, "b": 3.493, "c": 14.178, "beta": 92.65}, "sites": [["Mo", "2e", 0.1791, 0.25, 0.4929], ["Mo", "2e", 0.6807, 0.25, 0.0074], ["Te", "2e", 0.0838, 0.25, 0.1022], ["Te", "2e", 0.4078, 0.25, 0.8549], ["Te", "2e", 0.5614, 0.25, 0.3976], ["Te", "2e", 0.9356, 0.25, 0.645]], "relaxed_in": "r²SCAN+rVV10", "before_relaxation": {"source": "a calculated one from the Materials Project", "space_group": "P2_1/m", "cell": {"a": 6.346, "b": 3.494, "c": 14.866, "beta": 92.12}, "sites": [["Mo", "2e", 0.18, 0.25, 0.4933], ["Mo", "2e", 0.6812, 0.25, 0.0067], ["Te", "2e", 0.0809, 0.25, 0.0987], ["Te", "2e", 0.4092, 0.25, 0.8619], ["Te", "2e", 0.5634, 0.25, 0.4012], ["Te", "2e", 0.9327, 0.25, 0.6381]]}}, "values": {"formation_energy_eV_per_atom": -0.291, "energy_above_hull_meV_per_atom": 15, "cohesive_energy_eV_per_atom": 3.96, "band_gap_eV": 0.0, "states_at_fermi_level_per_eV_per_atom": 0.21, "unenhanced_sommerfeld_coefficient_mJ_per_K2_per_mol_of_atoms": 0.5, "density_g_per_cm3": 7.46, "volume_Å3_per_atom": 26.06, "magnetic_order": "none", "formation_energy_with_spin_orbit_eV_per_atom": -0.287, "band_gap_with_spin_orbit_eV": 0.0, "states_at_fermi_level_with_spin_orbit_per_eV_per_atom": 0.19, "dimensions_of_bonding": 2, "is_polar": false, "nearest_neighbours_Å": {"Mo–Te": 2.7}, "neighbours": {"Mo1": "6 Te at 2.70 to 2.82 Å and 2 Mo at 2.87 Å [MoTe₆ octahedron, angles 77 to 116°]", "Mo2": "6 Te (3 at 2.70, 2 at 2.81 and 1 at 2.82 Å) and 2 Mo at 2.88 Å [MoTe₆ octahedron, angles 77 to 116°]", "Te1": "3 Mo (2 at 2.81 and 1 at 2.82 Å)", "Te2": "3 Mo at 2.70 Å", "Te3": "3 Mo (2 at 2.81 and 1 at 2.82 Å)", "Te4": "3 Mo (2 at 2.70 and 1 at 2.71 Å)"}, "lowest_mixture_of_other_formulas": [{"formula": "MoTe3", "space_group": "P2_1/c", "share_of_atoms": 0.533, "formation_energy_eV_per_atom": -0.172, "structure_is_by_analogy": true}, {"formula": "Mo3Te4", "space_group": "R-3", "share_of_atoms": 0.467, "formation_energy_eV_per_atom": -0.291, "structure_is_from": "the Materials Project"}], "energy_above_that_mixture_meV_per_atom": -64}, "measured": ["Measured on Te2Mo (P21/m): band gap 0.01 eV (film, 1 layer, Arrhenius fit of resistance near charge neutrality).", "Measured on MoTe2 (P63/mmc): cohesive energy 4.05 eV per atom (heats of formation).", "Measured: density 7.67 g/cm³ (β, monoclinic).", "Measured: formation enthalpy -84 kJ/mol (powder, 298.15 K, quoted from O'Hare and Hope).", "Measured on MoTe2 (1T', P21/m): optical gap 0.06 eV (monolayer, mechanically exfoliated, approximate, FTIR absorption).", "Measured on Te2Mo (P63/mmc): volume 24.96 Å³/atom (diffraction)."], "notes_on_the_results": {"notes": ["The states at the Fermi level are averaged over about 0.1 eV. Its bands overlap so little that this average may be what gives it most of them, so they and the Sommerfeld coefficient are only rough.", "Through its 6 Te, each Mo shares edges with 6 Mo.", "The strongest bonds, judged by their lengths, form layers, and the shortest contact between those is Te–Te at 3.99 Å.", "The crystal lies 15 meV per atom above another structure of this formula, a measured one (COD 9009147) in space group P6_3/mmc. That structure has a formation energy of −0.306 eV per atom and 25.7 Å³ per atom, and is listed with 6 atoms in its primitive cell. On its own mesh of k-points, that structure's gap is 0.9 eV in r²SCAN+rVV10 (a full calculation, which looks between those k-points, may find it up to 1 eV narrower, or closed).", "No lower state came from starting with parallel spins.", "It has no gap, as the valence and conduction bands overlap, by at least 0.16 eV.", "With spin–orbit coupling it has no gap, as the valence and conduction bands overlap by at least 0.05 eV. Without it there is none, as they overlap by at least 0.16 eV. The two overlaps come from different k-points, so a change in them needn't all be the coupling's."]}, "run_times": {"relaxation_and_ground_state": ["r²SCAN+rVV10 single point, 4 runs (12 atoms): from 14 s (30 k-points, spin-polarised) to 29 s (100 k-points, spin-polarised, light settings) on 4 vCPUs, summing to 74 s.", "r²SCAN+rVV10 relaxation (12 atoms, 140 k-points, 11 steps): 5 s on one H100 GPU.", "r²SCAN+rVV10 relaxation (12 atoms, 288 k-points, 6 steps): 29 s on 16 vCPUs (Intel Xeon).", "r²SCAN+rVV10 single point with band energies (12 atoms, 160 k-points, bands at 212 k-points): 60 s on 4 vCPUs (Intel Xeon 6975P-C).", "r²SCAN+rVV10 single point with band energies, 2 runs (12 atoms, 160 k-points): 12 s (bands at 39 k-points) and 16 s (bands at 24 k-points) on 16 vCPUs.", "r²SCAN+rVV10 single point with density of states (12 atoms, 70 k-points, 560-point k-mesh for the density of states): 3 s on one H100 GPU.", "r²SCAN+rVV10+SOC single point with density of states (12 atoms, 70 k-points, 560-point k-mesh for the density of states): 18 s on one H100 GPU.", "r²SCAN+rVV10+SOC single point with band energies (12 atoms, 70 k-points, bands at 15 k-points): 91 s on 4 vCPUs (Intel Xeon Platinum 8375C).", "Together these used 30 vCPU-minutes and 26 s of an H100."]}}